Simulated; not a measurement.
{"formula": "YNi3ZnAl", "space_group": "P2/m", "property": "Bader charges", "method": {"name": "r²SCAN, with Bader's analysis of the density", "program": "our DFT code", "known_error": "In our tests on over 100 crystals, our DFT code's and VASP's mean charges of an element differed by 0.01 e in the median, and by about 0.3 e at most, in perchlorates, where our DFT code's match a calculation with all the electrons."}, "notes": ["Sites are numbered by element in the order of the structure's list, and are given only where an element's atoms differ by 0.05 e or more.", "A Bader charge is not an oxidation state: in a salt it's usually smaller, and in an alloy it also counts how the atoms share the space.", "Our own script averages the atoms' charges, and gives any maximum of the density on a bond between two like atoms of a non-metal or metalloid to those atoms.", "Electrons between the atoms, as in an electride, count as an atom's unless the density has a maximum there."], "values": {"mean_charges_e": {"Y": 1.69, "Ni": -0.95, "Zn": -0.4, "Al": 1.54}, "charges_of_unlike_sites_e": {"Ni1": -0.87, "Ni2": -0.98}, "mean_basin_volumes_Å3": {"Y": 14.9, "Ni": 16.1, "Zn": 15.7, "Al": 8.3}}, "structure": {"cell": {"a": 4.917, "b": 4.013, "c": 5.029, "beta": 118.62}, "sites": [["Y", "1a", 0, 0, 0], ["Ni", "1h", 0.5, 0.5, 0.5], ["Ni", "2m", 0.3265, 0, 0.6571], ["Zn", "1e", 0.5, 0.5, 0], ["Al", "1f", 0, 0.5, 0.5]], "relaxed_in": "r²SCAN", "starting_structure": "a calculated one, made by putting other elements into a structure from the Materials Project or the Crystallography Open Database and relaxing it with the learned potential PET-OMat"}, "ground_state": {"method": "r²SCAN", "program": "our DFT code", "energy_above_hull_meV_per_atom": 17, "magnetic_order": "none"}, "run_times": {"this_property": ["Our DFT code, r²SCAN single point with Bader charges (6 atoms, 1,008 k-points): 46 s on 4 vCPUs (AMD EPYC)."]}}